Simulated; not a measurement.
{"formula": "Na2Ge3P3", "space_group": "C2/m", "property": "point defect", "of": {"defect": "Na vacancy", "site": ["Na", "4i", 0.1674, 0, 0.3608]}, "method": {"name": "r²SCAN supercell at one k-point, searched from several starting structures in PBEsol, corrected for its size, and set against HSE06's band edges", "program": "VASP 6.6.1, with our DFT code for the band edges and the permittivity, and pydefect 0.10.1 for the correction", "known_error": "This sort of defect wasn't checked systematically, but donors' levels deeper than 0.1 eV were 0.4 eV from measured ones on average, and anion vacancies' 0.6 eV, and localised holes were up to 0.8 eV too deep; formation energies were 0.5 eV off for Schottky and Frenkel pairs, nearly all in halides, and a like calculation of neutral oxygen vacancies was 0.8 eV off."}, "notes": ["The remaining notes are on the crystal's structure and ground state.", "The gap in r²SCAN is typically 20 to 30% too narrow, by our tests."], "caution": "Some of these results are doubtful; see the notes after them.", "structure": {"cell": {"a": 17.614, "b": 3.615, "c": 11.374, "beta": 93.06}, "sites": [["Na", "4i", 0.1531, 0, 0.0345], ["Na", "4i", 0.1674, 0, 0.3608], ["Ge", "4i", 0.01, 0, 0.207], ["Ge", "4i", 0.0433, 0, 0.5885], ["Ge", "4i", 0.3273, 0, 0.2376], ["P", "4i", 0.2522, 0, 0.804], ["P", "4i", 0.373, 0, 0.4373], ["P", "4i", 0.4356, 0, 0.1288]], "relaxed_in": "r²SCAN", "starting_structure": "a calculated one from the Open Quantum Materials Database"}, "values": {"host_band_gap_eV": 1.73, "stable_charges": [0, -1], "further_charges_may_be_stable": true, "transition_levels": [{"charges": "0/-1", "above_valence_band_eV": 0.25, "below_conduction_band_eV": 1.48}], "formation_energy_with_fermi_level_at_valence_band_top_eV": {"0": 1.02, "-1": 1.27}, "formation_energy_with_fermi_level_in_mid_gap_eV": 0.41, "growth_for_these_energies": {"favours_the_defect": "most", "chemical_potentials_from_elements_at_0_K_eV": {"Na": -1.04}, "in_equilibrium_with": ["solid NaGe₃P₃ from the Materials Project"]}, "opposite_growth": {"chemical_potentials_from_elements_at_0_K_eV": {"Na": -0.71}, "in_equilibrium_with": ["solid NaGeP from OQMD"], "adds_to_formation_energy_eV": 0.33}, "unpaired_electrons": {"0": 1, "-1": 0}}, "ground_state": {"method": "r²SCAN", "program": "our DFT code", "energy_above_hull_meV_per_atom": 0, "magnetic_order": "none"}, "notes_on_the_results": {"notes": ["Charges from +3 to −1 were calculated, in a supercell of 48 atoms whose images lie 10.3 Å apart. There, at one mean-value k-point, away from Γ, VASP relaxed 13 defect structures with PBEsol, and then, with r²SCAN, the best at each charge that the defect held. A relaxation stops, often at its first step in the second functional, once it is predicted to gain under 4 meV more in the first or 8 meV in the second, and that gain is counted. One that runs out of steps may have up to 50 meV left. The size correction (after Kumagai and Oba) uses a static permittivity of 11.3 to 13.0 by axis. Of two sites it is on the one that is lowest at a charge of +1, by 0.26 eV in PBEsol. Its other charges were started only there, and on another site its levels may differ.", "Aligned by the mean electrostatic potential, HSE06's valence-band top lies 0.19 eV below r²SCAN's, and its conduction-band bottom 0.15 eV above r²SCAN's, whose gap is 1.39 eV with the supercell's settings. Unless it is said below, a deep level stays put while those edges move, so its depth changes by that edge's shift.", "At the level (0/−1) the hole is localised on a single Ge (one with 1 Ge and 2 P neighbours). Its energy is taken from the orbital that it empties, in the distorted cell with that orbital filled, since r²SCAN would spread it out, and moves with the valence-band top from r²SCAN to HSE06. In our tests holes that spread this far over their neighbours came out 0.2 to 0.3 eV too deep in a cell of the usual size. So this acceptor may really be shallow. It isn't known whether the defect can turn positive, since no starting structure put a second hole into the first one's distortion.", "At a charge of −1, its 4 nearest P (at first 3.02 Å away) move by under 0.05 Å on average, its 3 nearest Ge (at first 3.20 to 3.48 Å away) move about 0.05 Å inwards, and its 2 nearest Na (at first 3.62 Å away) move about 0.2 Å inwards. At a charge of 0 the defect has the localised hole. 36% of its orbital is on one Ge, with 31% in all on four P and 6% on another Ge, up to 4.8 Å away. The first Ge's 2 bonds to P, of 2.40 Å, shorten by 0.06 Å, and its bond to Ge, of 2.56 Å, shortens by 0.05 Å. The Ge moves 0.25 Å relative to those neighbours.", "The following capture's numbers are only for information, and aren't settled, since the carrier is loosely trapped, and in GaN such a one's emission came out 0.8 eV too low. At a charge of 0 the defect can capture an electron from the conduction-band bottom, which frees 1.47 eV. The atoms then move, by 2.8 amu^½ Å in mass-weighted distance, and give 0.44 eV to phonons, so the emission peaks at 1.04 eV. Of that relaxation, 0.10 eV is the correction for the cell's size, mostly for the ions' polarisation beyond it. The motion and its forces are only those within the cell. By the forces that set off that motion, the phonons' mean energy is 26 meV, and so the Huang–Rhys factor is 17. That makes the band 0.25 eV wide at half its height in the cold, and 0.37 eV at 300 K. The two states' parabolas cross 0.61 eV up, which is the classical barrier to capture without light. Any error in HSE06's gap passes into these energies.", "With the Fermi level less than 0.46 eV below the conduction-band bottom its energy is below zero, so it would form until it had pushed the Fermi level back."]}, "run_times": {"this_property": ["Our DFT code, r²SCAN single point (16 atoms, 48 k-points): 19 s on 4 vCPUs (Intel Xeon).", "Our DFT code, HSE06 single point with band energies (16 atoms, 60 k-points, bands at 6 k-points): 2.5 min on 32 vCPUs (Intel Xeon).", "Our DFT code, r²SCAN single point with band energies (16 atoms, 60 k-points, bands at 4 k-points): 24 s on 4 vCPUs (Intel Xeon).", "Our DFT code, r²SCAN DFPT Γ-point phonons, permittivity and Born charges with their ground state (16 atoms, 60 k-points, further k-points of its own for the field's response): 80 s on 16 vCPUs (AMD EPYC).", "pydefect, finite-size charge corrections, 40 runs: 2 to 4 s each on 4 vCPUs (AMD EPYC), summing to 1.8 min.", "Its runs, timed or not, include those on the perfect crystal, and any on an element, but not those behind its hull of competing phases."]}}